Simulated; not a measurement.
{"material": "Ba₀.₅Sr₀.₅Hf₀.₅Ti₀.₅O₃/La₀.₅Y₀.₅ScO₃ on GdScO₃(001)", "family": "junctions of perovskite oxides", "design": {"substrate": "GdScO3", "face": "001", "first": "Ba0.5Sr0.5Hf0.5Ti0.5O3", "second": "La0.5Y0.5ScO3"}, "junction": "Ba₀.₅Sr₀.₅Hf₀.₅Ti₀.₅O₃/La₀.₅Y₀.₅ScO₃ on GdScO₃(001)", "structure": "perovskite", "substrate": "GdScO₃", "face": "(001)", "method": {"program": "dft", "version": "0.2.0 for most permittivities and relaxations of superlattices", "settings": "PAW at 520 eV. Each layer is relaxed in r²SCAN as a strained bulk crystal. Its band edges are those of a dielectric-dependent hybrid, which is PBE0 with its share of exact exchange set once to the inverse of the layer's electronic permittivity in r²SCAN. r²SCAN adds the shifts from a finer k-mesh and from spin–orbit coupling. The potentials at the atoms of an r²SCAN superlattice line up the two layers, whose middles are held while the interfaces relax, and the barriers are the mean of its two interfaces'."}, "check_against_measurements": {"summary": "The barrier for holes was compared with five measured junctions (Schafranek et al., 2011; Treske et al., 2015; Baniecki et al., 2017; Kim et al., 2019; Hoffmann et al., 2026), which are too few for a verdict. Two of the five are photoemission values that their authors think 0.3 and 0.4 eV too small, and two more junctions were left out since laboratories disagree. Its mean error was 0.58 eV in a value, more than the measured values' mean size of 0.34 eV, and 0.43 eV in a change between two junctions, which beats predicting no change (0.73 eV) only through one of the five. Two barriers calculated as 1.1 eV were measured as 0.16 and 0.30 eV, and one calculated as −0.54 eV as 0.15 eV. HSE06, which hadn't been chosen beforehand, did better on the same five, with 0.37 eV in a value and 0.16 eV in a change. The barrier for electrons did worse than predicting no change, with a mean error of 1.2 eV on six junctions, whose values were derived from valence offsets and gaps, or from tunnelling fits that their authors call underestimates (Kim et al., 2017 and 2019; Cho et al., 2021). Alloys and the gaps are unchecked.", "properties": {"barrier for holes": {"bar": "missed, with too few cases, an error in a change of 0.43 eV, against a bar of 0.35 and 0.73 for predicting no change, and an error in a value of 0.58 eV, against a bar of 0.17", "least_change_taken_as_resolved": "0.75 eV"}}, "failed": {"barrier for electrons": "an error in a change of 0.83 eV, against a bar of 0.13 and 0.27 for predicting no change"}}, "warnings": "An alloy is one small ordered cell, the interfaces are undoped, and the atoms don't vibrate. Whether a layer could be grown, or would relax its strain, separate or take another structure, is untested. Each bulk layer keeps a centre of inversion, so a ferroelectric is calculated unpolarised. The superlattice's free planes can polarise. In five junctions with a titanate, barring their moves in the plane changed the r²SCAN line-up by up to 0.05 eV. Relaxed in the DFT code's r²SCAN, eleven alloys' lattice constants lay from 0.1% below to 0.8% above the interpolated ones, so an alloy's strains can be out by that much. Two B cations in equal amounts are in rock-salt order, whose gap may be far from a random alloy's. The layers share an AO plane at one interface and a BO₂ plane at the other, and the barriers are the mean of the two. Those planes leave no charge even where the cations' valences differ, so any electron gas is left out.", "definitions": "The barrier for electrons is the second layer's conduction edge less the first's, and that for holes is the first's valence edge less the second's. Of the four methods, the last is the result, and the only one that the check against measurements speaks of. The substrate only sets the lattice in the plane. Strain is positive under tension, against a lattice that in an alloy is interpolated linearly between calculated ones.", "barriers_from_the_first_layer_into_the_second_eV": {"r²SCAN": {"electrons": 1.802, "holes": -0.274}, "HSE06": {"electrons": 1.993, "holes": -0.282}, "dielectric-dependent hybrid": {"electrons": 2.036, "holes": -0.189}, "that hybrid with spin–orbit coupling": {"electrons": 2.067, "holes": -0.199}}, "calculated_alignment": "staggered (type II)", "layers": [{"material": "Ba₀.₅Sr₀.₅Hf₀.₅Ti₀.₅O₃", "is_an_ordered_model_of_an_alloy": true, "strains_along_the_cell_vectors_in_the_plane_percent": [-1.99, -1.99], "principal_strains_in_the_plane_percent": [-1.99, -1.99], "strain_along_the_growth_percent": 1.58, "mean_bonds_A": {"Hf–O": 2.062, "Ti–O": 1.958}, "mean_B_O_B_angles_degrees": {"in the plane": 169.3, "across the plane": 180.0}, "electronic_permittivity_r2scan": 4.89, "share_of_exact_exchange": 0.205, "orbitals_of_the_edges_r2scan": {"valence": {"O 2p": 0.99}, "conduction": {"O 2p": 0.026, "Hf 5d": 0.253, "Ti 3d": 0.72}}, "gap_eV": {"r²SCAN": 3.057, "HSE06": 4.175, "dielectric-dependent hybrid": 4.503, "that hybrid with spin–orbit coupling": 4.477}, "structure_before_relaxing_A": {"symbols": ["O", "O", "O", "O", "O", "O", "O", "O", "O", "O", "O", "O", "Hf", "Ti", "Ti", "Hf", "Ba", "Sr", "Ba", "Sr"], "cell": [[5.601, 0.0, 0.0], [0.0, 5.601, 0.0], [0.0, 0.0, 8.1803]], "positions": [[1.260225, 1.540275, -0.204513], [4.060725, 1.260225, 0.204513], [1.540275, 4.340775, -0.204513], [4.340775, 4.060725, 0.204513], [0.280042, 0.0, 2.045075], [2.520458, 2.8005, 2.045075], [1.260225, 1.540275, 4.294663], [4.060725, 1.260225, 3.885637], [1.540275, 4.340775, 4.294663], [4.340775, 4.060725, 3.885637], [-0.280042, 0.0, 6.135225], [3.080542, 2.8005, 6.135225], [0.0, 0.0, 0.0], [2.8005, 2.8005, 0.0], [0.0, 0.0, 4.09015], [2.8005, 2.8005, 4.09015], [2.8005, 0.0, 2.045075], [0.0, 2.8005, 2.045075], [2.8005, 0.0, 6.135225], [0.0, 2.8005, 6.135225]]}, "structure_after_relaxing_A": {"symbols": ["O", "O", "O", "O", "O", "O", "O", "O", "O", "O", "O", "O", "Hf", "Ti", "Ti", "Hf", "Ba", "Sr", "Ba", "Sr"], "cell": [[5.601, 0.0, 0.0], [0.0, 5.601, 0.0], [7.7e-05, -5.6e-05, 8.21006]], "positions": [[1.551179, 1.330619, 8.210705], [4.310895, 1.589014, -0.000214], [1.290182, 4.01193, 8.210274], [4.049898, 4.270325, -0.000645], [-0.000485, -0.000371, 2.095361], [2.801236, 2.800759, 2.009724], [1.210184, 1.511723, 4.104364], [4.129865, 1.247999, 4.105226], [1.471213, 4.352946, 4.104834], [4.390894, 4.089221, 4.105696], [5.601562, 0.000316, 6.114699], [2.799842, 2.800186, 6.200336], [-0.0, -0.0, 0.0], [2.8005, 2.8005, 0.0], [3.9e-05, -2.8e-05, 4.10503], [2.800539, 2.800472, 4.10503], [2.800459, 4.1e-05, 2.052281], [-0.000106, 2.800604, 2.052448], [2.800618, -9.7e-05, 6.157779], [0.000183, 2.800341, 6.157612]]}}, {"material": "La₀.₅Y₀.₅ScO₃", "is_an_ordered_model_of_an_alloy": true, "strains_along_the_cell_vectors_in_the_plane_percent": [-0.92, -0.92], "principal_strains_in_the_plane_percent": [-0.92, -0.92], "strain_along_the_growth_percent": 1.11, "mean_bonds_A": {"Sc–O": 2.096}, "mean_B_O_B_angles_degrees": {"in the plane": 144.5, "across the plane": 143.3}, "electronic_permittivity_r2scan": 4.5, "share_of_exact_exchange": 0.222, "orbitals_of_the_edges_r2scan": {"valence": {"O 2p": 0.953, "La 5p": 0.012, "La 5d": 0.012, "Y 4d": 0.014}, "conduction": {"O 2p": 0.039, "Sc 3d": 0.686, "La 5d": 0.104, "La 4f": 0.15, "Y 4d": 0.02}}, "gap_eV": {"r²SCAN": 4.585, "HSE06": 5.886, "dielectric-dependent hybrid": 6.35, "that hybrid with spin–orbit coupling": 6.345}, "structure_before_relaxing_A": {"symbols": ["O", "O", "O", "O", "O", "O", "O", "O", "O", "O", "O", "O", "Sc", "Sc", "Sc", "Sc", "La", "Y", "La", "Y"], "cell": [[5.601, 0.0, 0.0], [0.0, 5.601, 0.0], [0.0, 0.0, 8.039453]], "positions": [[1.260225, 1.540275, -0.200975], [4.060725, 1.260225, 0.200975], [1.540275, 4.340775, -0.200975], [4.340775, 4.060725, 0.200975], [0.280066, 0.0, 2.009863], [2.520434, 2.8005, 2.009863], [1.260225, 1.540275, 4.220702], [4.060725, 1.260225, 3.818752], [1.540275, 4.340775, 4.220702], [4.340775, 4.060725, 3.818752], [-0.280066, 0.0, 6.02959], [3.080566, 2.8005, 6.02959], [0.0, 0.0, 0.0], [2.8005, 2.8005, 0.0], [0.0, 0.0, 4.019727], [2.8005, 2.8005, 4.019727], [2.8005, 0.0, 2.009863], [0.0, 2.8005, 2.009863], [2.8005, 0.0, 6.02959], [0.0, 2.8005, 6.02959]]}, "structure_after_relaxing_A": {"symbols": ["O", "O", "O", "O", "O", "O", "O", "O", "O", "O", "O", "O", "Sc", "Sc", "Sc", "Sc", "La", "Y", "La", "Y"], "cell": [[5.601, 0.0, 0.0], [0.0, 5.601, 0.0], [0.0, 0.0, 8.083457]], "positions": [[1.097759, 1.709637, 7.553203], [3.931241, 1.132091, 0.441237], [1.669759, 4.468909, 7.64222], [4.503241, 3.891363, 0.530255], [0.543661, 0.306573, 2.020864], [2.100065, 2.949376, 2.020864], [1.097759, 1.709637, 4.571984], [3.931241, 1.132091, 3.600491], [1.669759, 4.468909, 4.482966], [4.503241, 3.891363, 3.511474], [5.057339, -0.306573, 6.062593], [3.500935, 2.651624, 6.062593], [0.0, 0.0, -0.0], [2.8005, 2.8005, -0.0], [0.0, 0.0, 4.041729], [2.8005, 2.8005, 4.041729], [2.854906, -0.254888, 2.020864], [-0.098499, 2.518766, 2.020864], [2.746094, 0.254888, 6.062593], [0.098499, 3.082234, 6.062593]]}}], "superlattice": {"thicknesses_A": {"Ba₀.₅Sr₀.₅Hf₀.₅Ti₀.₅O₃": 22.6, "La₀.₅Y₀.₅ScO₃": 26.3}, "atoms_held": [1, 3, 6, 8, 11, 14, 17, 20, 23, 26, 29, 31, 34, 36, 39, 42, 45, 48, 51, 53, 56, 59, 63, 66, 70, 73, 76, 79, 82, 85, 89, 92, 95, 98, 102, 105, 108, 111, 115, 118], "structure_before_relaxing_A": {"symbols": ["O", "O", "O", "O", "O", "O", "O", "O", "O", "O", "O", "O", "O", "O", "O", "O", "O", "O", "O", "O", "O", "O", "O", "O", "O", "O", "O", "O", "O", "O", "O", "O", "O", "Hf", "Hf", "Hf", "Ti", "Ti", "Ti", "Ti", "Ti", "Hf", "Hf", "Hf", "Ba", "Ba", "Ba", "Sr", "Sr", "Sr", "Ba", "Ba", "Sr", "Sr", "Sr", "O", "O", "O", "O", "O", "O", "O", "O", "O", "O", "O", "O", "O", "O", "O", "O", "O", "O", "O", "O", "O", "O", "O", "O", "O", "O", "O", "O", "O", "O", "O", "O", "O", "O", "O", "O", "O", "O", "O", "Sc", "Sc", "Sc", "Sc", "Sc", "Sc", "Sc", "Sc", "Sc", "Sc", "Sc", "Sc", "Sc", "La", "La", "La", "Y", "Y", "Y", "La", "La", "La", "La", "Y", "Y", "Y"], "cell": [[5.601, 0.0, 0.0], [0.0, 5.601, 0.0], [0.000212, -0.000154, 48.8489]], "positions": [[1.551102, 1.330675, 0.000645], [1.551179, 1.330619, 8.210705], [1.551256, 1.330563, 16.420765], [4.310972, 1.588958, 8.209846], [4.311049, 1.588902, 16.419906], [1.290105, 4.011986, 0.000214], [1.290182, 4.01193, 8.210274], [1.290259, 4.011874, 16.420334], [4.049975, 4.270269, 8.209415], [4.050052, 4.270213, 16.419475], [5.600515, 5.600629, 2.095361], [5.600592, 5.600573, 10.305421], [5.600669, 5.600517, 18.515481], [2.801236, 2.800759, 2.009724], [2.801313, 2.800703, 10.219784], [2.80139, 2.800647, 18.429844], [1.210184, 1.511723, 4.104364], [1.210261, 1.511667, 12.314424], [1.210338, 1.511611, 20.524484], [4.129865, 1.247999, 4.105226], [4.129942, 1.247943, 12.315286], [4.130019, 1.247887, 20.525346], [1.471213, 4.352946, 4.104834], [1.47129, 4.35289, 12.314894], [1.471367, 4.352834, 20.524954], [4.390894, 4.089221, 4.105696], [4.390971, 4.089165, 12.315756], [4.391048, 4.089109, 20.525816], [0.000562, 0.000316, 6.114699], [0.000639, 0.00026, 14.324759], [2.799842, 2.800186, 6.200336], [2.799919, 2.80013, 14.410396], [2.799996, 2.800074, 22.620456], [-0.0, -0.0, 0.0], [7.7e-05, 5.600944, 8.21006], [0.000154, 5.600888, 16.42012], [2.800577, 2.800444, 8.21006], [2.800654, 2.800388, 16.42012], [3.9e-05, 5.600972, 4.10503], [0.000116, 5.600916, 12.31509], [0.000193, 5.60086, 20.52515], [2.800539, 2.800472, 4.10503], [2.800616, 2.800416, 12.31509], [2.800693, 2.80036, 20.52515], [2.800459, 4.1e-05, 2.052281], [2.800536, -1.5e-05, 10.262341], [2.800613, 5.600929, 18.472401], [5.600894, 2.800604, 2.052448], [5.600971, 2.800548, 10.262508], [5.601048, 2.800492, 18.472568], [2.800618, 5.600903, 6.157779], [2.800695, 5.600847, 14.367839], [0.000183, 2.800341, 6.157612], [0.00026, 2.800285, 14.367672], [0.000337, 2.800229, 22.577732], [1.097971, 1.709483, 24.068275], [1.097971, 1.709483, 32.151732], [1.097971, 1.709483, 40.235189], [3.931453, 1.131937, 25.039766], [3.931453, 1.131937, 33.123223], [3.931453, 1.131937, 41.20668], [3.931241, 1.132091, 0.441237], [1.669971, 4.468755, 24.157292], [1.669971, 4.468755, 32.240749], [1.669971, 4.468755, 40.324206], [4.503453, 3.891209, 25.128784], [4.503453, 3.891209, 33.212241], [4.503453, 3.891209, 41.295698], [4.503241, 3.891363, 0.530255], [0.543873, 0.306419, 26.619393], [0.543873, 0.306419, 34.70285], [0.543873, 0.306419, 42.786307], [2.100277, 2.949222, 26.619393], [2.100277, 2.949222, 34.70285], [2.100277, 2.949222, 42.786307], [1.097971, 1.709483, 29.170513], [1.097971, 1.709483, 37.25397], [1.097971, 1.709483, 45.337427], [3.931453, 1.131937, 28.19902], [3.931453, 1.131937, 36.282477], [3.931453, 1.131937, 44.365934], [1.669971, 4.468755, 29.081495], [1.669971, 4.468755, 37.164952], [1.669971, 4.468755, 45.248409], [4.503453, 3.891209, 28.110003], [4.503453, 3.891209, 36.19346], [4.503453, 3.891209, 44.276917], [5.057551, 5.294273, 22.577665], [5.057551, 5.294273, 30.661122], [5.057551, 5.294273, 38.744579], [5.057551, 5.294273, 46.828036], [3.501147, 2.65147, 30.661122], [3.501147, 2.65147, 38.744579], [3.501147, 2.65147, 46.828036], [0.000212, 5.600846, 24.598529], [0.000212, 5.600846, 32.681986], [0.000212, 5.600846, 40.765443], [2.800712, 2.800346, 24.598529], [2.800712, 2.800346, 32.681986], [2.800712, 2.800346, 40.765443], [2.8005, 2.8005, -0.0], [0.000212, 5.600846, 28.640258], [0.000212, 5.600846, 36.723715], [0.000212, 5.600846, 44.807172], [2.800712, 2.800346, 28.640258], [2.800712, 2.800346, 36.723715], [2.800712, 2.800346, 44.807172], [2.855118, 5.345958, 26.619393], [2.855118, 5.345958, 34.70285], [2.855118, 5.345958, 42.786307], [5.502713, 2.518612, 26.619393], [5.502713, 2.518612, 34.70285], [5.502713, 2.518612, 42.786307], [2.746306, 0.254734, 22.577665], [2.746306, 0.254734, 30.661122], [2.746306, 0.254734, 38.744579], [2.746306, 0.254734, 46.828036], [0.098711, 3.08208, 30.661122], [0.098711, 3.08208, 38.744579], [0.098711, 3.08208, 46.828036]]}, "structure_after_relaxing_A": {"symbols": ["O", "O", "O", "O", "O", "O", "O", "O", "O", "O", "O", "O", "O", "O", "O", "O", "O", "O", "O", "O", "O", "O", "O", "O", "O", "O", "O", "O", "O", "O", "O", "O", "O", "Hf", "Hf", "Hf", "Ti", "Ti", "Ti", "Ti", "Ti", "Hf", "Hf", "Hf", "Ba", "Ba", "Ba", "Sr", "Sr", "Sr", "Ba", "Ba", "Sr", "Sr", "Sr", "O", "O", "O", "O", "O", "O", "O", "O", "O", "O", "O", "O", "O", "O", "O", "O", "O", "O", "O", "O", "O", "O", "O", "O", "O", "O", "O", "O", "O", "O", "O", "O", "O", "O", "O", "O", "O", "O", "O", "Sc", "Sc", "Sc", "Sc", "Sc", "Sc", "Sc", "Sc", "Sc", "Sc", "Sc", "Sc", "Sc", "La", "La", "La", "Y", "Y", "Y", "La", "La", "La", "La", "Y", "Y", "Y"], "cell": [[5.601, 0.0, 0.0], [0.0, 5.601, 0.0], [0.000212, -0.000154, 48.8489]], "positions": [[1.127439, 1.666771, -0.494722], [1.551179, 1.330619, 8.210705], [1.528472, 1.34416, 16.366468], [4.310972, 1.588958, 8.209846], [4.274993, 1.565238, 16.460336], [1.659389, 4.445398, -0.438407], [1.290182, 4.01193, 8.210274], [1.292149, 4.023824, 16.37105], [4.049975, 4.270269, 8.209415], [4.065798, 4.24143, 16.465716], [5.746583, 5.684559, 2.087225], [5.600592, 5.600573, 10.305421], [5.716625, 5.648429, 18.513203], [2.586424, 2.775775, 2.061914], [2.801313, 2.800703, 10.219784], [2.641872, 2.807605, 18.431073], [1.313711, 1.384694, 4.233686], [1.210261, 1.511667, 12.314424], [1.246635, 1.518174, 20.73545], [4.229358, 1.344473, 4.076778], [4.129942, 1.247943, 12.315286], [4.0997, 1.216784, 20.402354], [1.337147, 4.224304, 4.190834], [1.47129, 4.35289, 12.314894], [1.578432, 4.453359, 20.795761], [4.275152, 4.191146, 4.034472], [4.390971, 4.089165, 12.315756], [4.478557, 4.046599, 20.301003], [-0.047139, -0.020153, 6.124674], [0.000639, 0.00026, 14.324759], [2.840745, 2.806073, 6.219917], [2.799919, 2.80013, 14.410396], [3.169417, 2.732096, 22.536991], [-0.022855, 0.014246, -0.00734], [7.7e-05, 5.600944, 8.21006], [-0.001913, 5.599654, 16.430378], [2.800577, 2.800444, 8.21006], [2.772909, 2.799915, 16.413192], [0.016878, 5.59713, 4.132486], [0.000116, 5.600916, 12.31509], [-0.050472, 5.629341, 20.577394], [2.788648, 2.786451, 4.114338], [2.800616, 2.800416, 12.31509], [2.831343, 2.85976, 20.524671], [2.823622, -0.048664, 2.105674], [2.800536, -1.5e-05, 10.262341], [2.798295, 5.606168, 18.461247], [5.613421, 2.765261, 2.18623], [5.600971, 2.800548, 10.262508], [5.600058, 2.772535, 18.40947], [2.799447, 5.594786, 6.164428], [2.800695, 5.600847, 14.367839], [-0.006644, 2.801257, 6.180631], [0.00026, 2.800285, 14.367672], [0.04155, 2.947756, 22.566321], [1.219118, 1.590795, 24.181773], [1.097971, 1.709483, 32.151732], [1.100172, 1.70943, 40.223359], [3.986965, 1.139045, 24.971984], [3.931453, 1.131937, 33.123223], [3.936843, 1.141696, 41.198316], [3.867788, 1.035446, 0.07371], [1.76126, 4.518573, 24.244704], [1.669971, 4.468755, 32.240749], [1.667022, 4.470286, 40.315949], [4.529144, 3.878752, 25.100404], [4.503453, 3.891209, 33.212241], [4.500242, 3.898625, 41.280121], [4.627127, 3.816468, 0.208855], [0.538934, 0.287809, 26.638356], [0.543873, 0.306419, 34.70285], [0.546709, 0.319607, 42.764847], [2.103372, 2.952524, 26.636664], [2.100277, 2.949222, 34.70285], [2.089912, 2.948043, 42.759118], [1.10125, 1.707418, 29.172873], [1.097971, 1.709483, 37.25397], [1.087788, 1.718894, 45.33823], [3.939584, 1.144556, 28.177866], [3.931453, 1.131937, 36.282477], [3.926918, 1.134196, 44.352202], [1.662167, 4.463122, 29.097984], [1.669971, 4.468755, 37.164952], [1.680207, 4.490165, 45.182267], [4.497166, 3.899154, 28.097416], [4.503453, 3.891209, 36.19346], [4.496011, 3.905042, 44.249168], [5.204824, 5.51918, 22.480777], [5.051717, 5.29429, 30.664121], [5.057551, 5.294273, 38.744579], [5.126514, 5.318733, 46.794556], [3.506506, 2.649771, 30.661479], [3.501147, 2.65147, 38.744579], [3.46442, 2.696929, 46.755489], [0.050028, 5.573726, 24.627326], [0.000212, 5.600846, 32.681986], [9e-05, 5.606187, 40.752543], [2.77611, 2.788404, 24.636953], [2.800712, 2.800346, 32.681986], [2.797937, 2.802547, 40.75364], [2.881523, 2.827248, -0.045745], [-0.000662, 5.599241, 28.645438], [0.000212, 5.600846, 36.723715], [0.013715, 5.605004, 44.760911], [2.805226, 2.808111, 28.644777], [2.800712, 2.800346, 36.723715], [2.780787, 2.808346, 44.771416], [2.866923, 5.362639, 26.589357], [2.855118, 5.345958, 34.70285], [2.856333, 5.34771, 42.768435], [5.507229, 2.510521, 26.622223], [5.502713, 2.518612, 34.70285], [5.492427, 2.527629, 42.766803], [2.74884, 0.21582, 22.608039], [2.743875, 0.256549, 30.661976], [2.746306, 0.254734, 38.744579], [2.764072, 0.261572, 46.773278], [0.104695, 3.083663, 30.6629], [0.098711, 3.08208, 38.744579], [0.064137, 3.07534, 46.850152]]}}, "run_times": ["r²SCAN relaxation of a strained layer in the DFT code, 4 runs (20 atoms): 34 to 72 s each on 16 vCPUs (AMD EPYC).", "r²SCAN bands and permittivity of a strained layer in the DFT code, 2 runs (20 atoms): 60 to 158 s each on 16 vCPUs (AMD EPYC).", "r²SCAN, HSE06, dielectric-dependent hybrid and spin–orbit levels of a strained layer in the DFT code, 2 runs (20 atoms): 147 to 172 s each on 16 vCPUs (AMD EPYC).", "r²SCAN relaxation of the superlattice (120 atoms): 225 s on 16 vCPUs (AMD EPYC)."]}